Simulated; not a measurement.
{"material": "bilayer GaTe", "family": "van der Waals bilayers", "design": {"layer": "GaTe"}, "joint": "bilayer GaTe", "method": "Two layers in vacuum, at 0 K, with their atoms and lattice relaxed in r²SCAN+rVV10 (PAW, 500 eV, and 700 eV for the lattice). They are also pressed up to 1.2 Å closer and relaxed again, and the lower minimum is kept. Stiffnesses are those between the layers' centres of mass, with each plane of atoms free to move as a whole, and that for shear is the mean of two directions. The parted layers keep the joint's lattice. Where a crystal has two unlike gaps that alternate, only one is calculated. Band gaps are found on a k-mesh, where any spin–orbit shift is r²SCAN's, and any shift to HSE06 is interpolated from a mesh that may be coarser. Energies and forces have no spin–orbit coupling or dipole correction. No other stacking, magnetic order or charge-density wave is sought.", "check_against_measurements": {"summary": "Against the shear modes of few-layer graphene, hBN and 18 stacks of chalcogenides, measured by Raman scattering or pump and probe, the mean shear stiffness was 38% off in a change between two of them, and it met the check's bar only without Bi₂Te₃ (Zhao et al., 2014), which had been set aside beforehand. It was too low in every case, and by 26 to 62% in the tellurides, among them MnBi₂Te₄ (Bartram et al., 2022), the only magnet or ternary, and one crystal's softer direction was threefold off (Froehlicher et al., 2017). Against breathing modes the normal stiffness was too low in 17 of 20 crystals, and most of its error is from Bi₂Te₃ and MnBi₂Te₄, whose measurements others contradict. The gap was 0.15 Å wider on average than 26 bulk crystals' (Crystallography Open Database), or 0.08 Å without the four whose outermost atoms are pnictogens. The work of separation missed its bar, and at 0.19 J/m² off in a change did no better than predicting none.", "properties": {"shear stiffness": {"bar": "met", "least_change_taken_as_resolved": "40%"}, "normal stiffness": {"bar": "missed, with an error in a change of 76% on all 20 crystals, against a bar of 28%, and 104% for predicting no change", "least_change_taken_as_resolved": "80%"}, "gap between the layers": {"bar": "missed, with an error in a change of 0.33 Å, against a bar of 0.15, and 0.64 for predicting no change", "least_change_taken_as_resolved": "0.35 Å"}}, "failed": {"work of separation": "an error in a change of 0.19 J/m², against a bar of 0.10 and 0.19 for predicting no change"}}, "start": "The layers began as they lie in a measured crystal (the Crystallography Open Database's entry 2107252; Julien-Pouzol et al., Acta Crystallographica B 35, 2848, 1979). Their gap began at 2.07 Å. Once relaxed, they were pressed 1.2 Å closer and relaxed again, which led to the same energy, within 0.002 J/m².", "spins": "The calculation has no spin polarisation.", "k_mesh": [14, 5], "values": {"normal_stiffness_GPa_per_nm": 29.1, "breathing_mode_per_cm": 20.0, "breathing_mode_share_of_rigid_motion": 1.0, "shear_stiffness_GPa_per_nm": 15.5, "shear_modes_per_cm": [12.9, 16.1], "gap_between_outermost_nuclei_angstrom": 2.245, "nearest_atoms": "Te–Te", "nearest_distance_angstrom": 4.02, "work_of_separation_J_per_m2": 0.228, "rigid_pull_angstrom_and_J_per_m2": [[-0.3605, 0.0259], [-0.1805, 0.0057], [-0.0005, 0.0], [0.1795, 0.0043], [0.3595, 0.0151], [0.5395, 0.0297], [0.7195, 0.0462], [0.8995, 0.0632], [1.0795, 0.0798]], "one_layer_as_it_lies_in_the_joint": {"method": "HSE06 plus r²SCAN's spin–orbit shift", "band_gap_eV": 2.17}, "bilayer": {"method": "HSE06 plus r²SCAN's spin–orbit shift", "band_gap_eV": 2.03}}, "structure_before_relaxing": {"lattice_angstrom": [[4.077, 0.0, 0.0], [-2.0385, 11.8198, 0.0], [0.0, 0.0, 27.0]], "symbols": ["Ga", "Ga", "Te", "Te", "Te", "Te", "Ga", "Ga", "Ga", "Ga", "Te", "Te", "Ga", "Ga", "Te", "Te", "Te", "Te", "Ga", "Ga", "Ga", "Ga", "Te", "Te"], "positions_angstrom": [[2.039, 10.646, 9.446], [0.0, 1.174, 10.098], [0.0, 10.038, 7.819], [2.039, 9.057, 11.612], [2.039, 1.781, 11.725], [0.0, 2.762, 7.932], [0.0, 7.452, 8.418], [0.0, 7.514, 10.848], [2.039, 4.368, 11.126], [2.039, 4.306, 8.696], [2.039, 6.39, 7.079], [0.0, 5.43, 12.464], [2.039, 3.313, 16.902], [2.039, 5.66, 17.554], [0.0, 2.705, 15.275], [2.039, 1.724, 19.068], [0.0, 6.268, 19.181], [2.039, 7.249, 15.388], [0.0, 0.119, 15.874], [0.0, 0.18, 18.304], [0.0, 8.854, 18.582], [0.0, 8.793, 16.152], [0.0, 10.877, 14.536], [2.038, 9.916, 19.921]], "layer": [0, 0, 0, 0, 0, 0, 0, 0, 0, 0, 0, 0, 1, 1, 1, 1, 1, 1, 1, 1, 1, 1, 1, 1]}, "structure": {"lattice_angstrom": [[4.0758, 0.0, 0.0], [-2.0379, 11.7756, 0.0], [0.0, 0.0, 29.16]], "symbols": ["Ga", "Ga", "Te", "Te", "Te", "Te", "Ga", "Ga", "Ga", "Ga", "Te", "Te", "Ga", "Ga", "Te", "Te", "Te", "Te", "Ga", "Ga", "Ga", "Ga", "Te", "Te"], "positions_angstrom": [[2.038, 10.615, 10.447], [0.0, 1.169, 11.107], [0.0, 10.031, 8.817], [2.038, 9.036, 12.621], [2.038, 1.768, 12.736], [0.0, 2.731, 8.923], [0.0, 7.442, 9.42], [0.0, 7.5, 11.841], [2.038, 4.351, 12.116], [2.038, 4.274, 9.695], [2.038, 6.373, 8.078], [0.0, 5.412, 13.458], [2.038, 3.3, 18.053], [2.038, 5.631, 18.713], [0.0, 2.702, 16.425], [2.038, 1.739, 20.237], [0.0, 6.215, 20.344], [2.038, 7.209, 16.54], [0.0, 0.119, 17.045], [0.0, 0.196, 19.466], [0.0, 8.803, 19.741], [0.0, 8.746, 17.32], [0.0, 10.834, 15.703], [2.038, 9.873, 21.082]], "layer": [0, 0, 0, 0, 0, 0, 0, 0, 0, 0, 0, 0, 1, 1, 1, 1, 1, 1, 1, 1, 1, 1, 1, 1]}, "run_times": ["r²SCAN+rVV10 relaxation of the lattice in the DFT code, 2 runs (24 atoms): 614 to 830 s each on 16 vCPUs (AMD EPYC, Intel Xeon).", "r²SCAN+rVV10 relaxation, 3 runs (12 to 24 atoms): 66 to 312 s each on 16 vCPUs (AMD EPYC, Intel Xeon).", "r²SCAN+rVV10 single points, 15 runs (24 atoms): 273 to 919 s each on 16 vCPUs (AMD EPYC, Intel Xeon).", "r²SCAN+rVV10 band edges, 4 runs (12 to 24 atoms): 19 to 156 s each on 16 vCPUs (AMD EPYC, Intel Xeon).", "r²SCAN spin–orbit band edges (12 atoms): 853 s on 16 vCPUs (Intel Xeon).", "HSE06 band edges, 2 runs (12 to 24 atoms): 454 to 11,748 s each on 16 vCPUs (AMD EPYC, Intel Xeon).", "r²SCAN spin–orbit band edges (24 atoms): 893 s on 60 vCPUs (Intel Xeon)."]}